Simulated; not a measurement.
{"formula": "Sc8CTe4Se3", "space_group": "R-3m", "property": "plasma frequency and Fermi velocity", "method": {"name": "r²SCAN", "program": "The DFT code and BoltzTraP2 26.3.1", "known_error": "In our tests on 28 metals, its plasma frequencies missed the measured ones by 13% in the median and were mostly too high, most of all in the magnets Fe and FeSn, at 1.7 and 2.6 times the measured."}, "notes": ["BoltzTraP2 interpolated the bands from 489 irreducible k-points. The sums over the Fermi surface are at 300 K, without spin–orbit coupling. The plasma frequency is Drude's, unscreened. All electrons are taken to have one mean free path λ, which isn't calculated. Correlations that make electrons heavier are left out."], "structure": {"cell": {"a": 7.82, "c": 19.794}, "sites": [["Sc", "6c", 0, 0, 0.2613], ["Sc", "18h", 0.1453, 0.8547, 0.0652], ["C", "3a", 0, 0, 0], ["Te", "3b", 0, 0, 0.5], ["Te", "9d", 0.5, 0, 0.5], ["Se", "9e", 0.5, 0, 0]], "relaxed_in": "r²SCAN", "starting_structure": "a calculated one from the Alexandria database"}, "values": {"plasma_frequency_eV": 1.97, "rms_fermi_velocity_1e5_m_per_s": 3.05, "resistivity_times_mean_free_path_1e-16_ohm_m2": 40.9, "lowest_plasma_frequency_eV": 1.43, "highest_plasma_frequency_eV": 2.19, "resistivity_times_mean_free_path_along_best_axis_1e-16_ohm_m2": 34.3, "resistivity_times_mean_free_path_along_worst_axis_1e-16_ohm_m2": 67.0}, "ground_state": {"method": "r²SCAN", "program": "dft", "energy_above_hull_meV_per_atom": 39, "magnetic_order": "none"}, "notes_on_the_results": {"notes": ["The plasma frequency is 2.19 eV in the ab plane and 1.43 along c, with a root mean square of 1.97. On their own k-mesh, these sums have 0.35 states per eV and atom at the Fermi level.", "The resistivity times λ is 34.3 × 10⁻¹⁶ Ω m² in the ab plane and 67.0 along c, with a harmonic mean of 40.9."]}, "run_times": {"this_property": ["r²SCAN single point with band energies, 7 runs (16 atoms, 5×5×5 k-mesh): from 6 s (bands at 32 k-points) to 52 s (bands at 489 k-points) on 16 vCPUs, summing to 3.0 min.", "BoltzTraP2, band interpolation and Boltzmann transport, 4 runs (16 atoms, 6 bands): from 2 s (32 irreducible k-points) to 4 s (489 irreducible k-points) on 4 vCPUs (AMD EPYC), summing to 10 s.", "Together these used 49 vCPU-minutes."]}}